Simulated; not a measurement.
{"formula": "PtAsP", "space_group": "P2_13", "property": "refractive index and optical absorption", "method": {"name": "r²SCAN by independent particles, moved to HSE06's gap, without excitons, local fields, phonons or spin–orbit coupling", "program": "dft", "known_error": "In our tests on 54 crystals with direct gaps over 1.2 eV, it missed the refractive index measured below the gap by 3% on average, while Abbe numbers were about a quarter too high, and absorption near the edge was often only half the measured."}, "notes": ["The onsets share the error of HSE06's gap. In our tests on nine compounds of Pd, Pt or Ir without moments, none an oxide, fluoride or chloride, HSE06 missed the measured gap by 0.3 eV on average, either way.", "Coordinates of k are in the reciprocal axes of the conventional cell."], "caution": "Some of these results are doubtful; see the notes after them.", "values": {"refractive_index_at_long_wavelengths": 4.25, "electronic_permittivity": 18.1, "refractive_index_at_589_nm": 5.37, "abbe_number": null, "onset_of_direct_absorption_at_1_per_μm_eV": 1.79, "onset_above_band_gap_eV": 0.67, "onset_of_direct_absorption_at_10_per_μm_eV": 1.94, "direct_absorption_at_589_nm_per_μm": 21, "efficiency_of_an_ideal_solar_cell_0.5_μm_thick_by_direct_absorption_percent": 14.8}, "structure": {"cell": {"a": 5.866}, "sites": [["Pt", "4a", 0.2591, 0.2591, 0.2591], ["As", "4a", 0.636, 0.636, 0.636], ["P", "4a", 0.8628, 0.8628, 0.8628]], "relaxed_in": "r²SCAN", "starting_structure": "a calculated one from the Materials Project"}, "ground_state": {"method": "r²SCAN", "program": "dft", "energy_above_hull_meV_per_atom": 17, "magnetic_order": "none"}, "notes_on_the_results": {"notes": ["Every transition is moved up by 0.33 eV, which makes the least direct gap 1.79 eV, as in HSE06. The band gap in HSE06 is 1.12 eV, and without phonons nothing is absorbed between the two.", "The transition across r²SCAN's least direct gap, at a point near k = (0.37, 0.33, 0.07), is allowed: its Kane energy 2|p|²/m is 1.01 eV, as a mean over polarisations.", "Up to 9 eV, the mean ε₂, smoothed, has peaks of 26 at 3.4 eV and 27 at 4.0 eV.", "Light of 589 nm lies above the direct gap, so the index there is the real part of a complex one, which we haven't tested and which can change fast with the wavelength. The index doesn't rise from 656 nm to 486, where it is 5.54 and 5.34, so it has no Abbe number.", "Sunlight (AM1.5G) offers 43.9 mA/cm² above the band gap of 1.12 eV, of which a film 500 nm thick on a mirror, with no reflection at its front, absorbs 19.9 by direct transitions. With only the radiative loss of a perfect absorber with that gap, a film's efficiency would be 14.8%. With so indirect a gap a real film also absorbs with a phonon's help, as silicon does, and could be far more efficient.", "The remaining notes are on the crystal's structure and ground state.", "At its size, the gap in r²SCAN is typically 20 to 40% too narrow, by our tests, and can be under half the real one."]}, "run_times": {"this_property": ["HSE06 single point with band energies (12 atoms, 5×5×5 k-mesh, bands at 6 k-points): 57 s on 16 vCPUs (AMD EPYC).", "r²SCAN single point with independent-particle optics, 2 runs (12 atoms, 250 k-points): 23 s (1 k-point for the optics, 37 empty bands) and 4.7 min (62 empty bands) on 4 vCPUs (AMD EPYC).", "Together these used 35 vCPU-minutes."]}}